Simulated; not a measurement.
{"material": "amorphous As₂₂Ga₁₈S₆₀", "nominal_atomic_percent": {"As": 22.0, "Ga": 18.0, "S": 60.0}, "how_its_cells_were_made": "A learned potential (a NEP) cooled 6 melts of about 100 atoms (starting temperature 1200 K) at 0.7 K/ps, under 0.3 GPa, and another, PET-MAD, annealed them. VASP, in r²SCAN+rVV10 without spin, then relaxed each glass's atoms and volume at 0 K. The melts were cooled under a load, which was chosen to bring six trial glasses near their measured densities. So fast a quench leaves more disorder than a real glass has, and the composition may really crystallise or unmix.", "cell": "Number 3 of 6. One cell's values scatter about the glass's.", "atoms_in_the_cell": {"As": 22, "Ga": 18, "S": 60}, "structure": {"method": "A learned potential's quench, last relaxed in r²SCAN+rVV10 by our DFT code.", "cubic_cell_side_angstrom": 13.468, "positions_angstrom": {"As": [[6.17, 5.47, 12.2], [11.99, 11.47, 5.46], [11.2, 10.87, 13.07], [11.0, 2.14, 1.41], [5.76, 2.68, 9.79], [6.72, 6.16, 5.06], [9.62, 4.42, 13.11], [6.42, 11.97, 1.08], [4.12, 3.68, 3.29], [5.63, 9.66, 11.08], [9.69, 4.66, 6.94], [7.15, 2.82, 6.07], [2.19, 11.99, 9.03], [1.25, 5.38, 5.04], [12.71, 11.94, 2.35], [1.17, 2.76, 5.05], [7.96, 8.09, 6.18], [3.86, 12.5, 4.06], [12.01, 8.49, 6.59], [3.3, 10.29, 2.9], [9.9, 1.24, 9.72], [11.57, 6.81, 8.45]], "Ga": [[10.31, 1.05, 6.48], [0.1, 1.0, 10.0], [11.65, 8.88, 10.83], [1.78, 8.91, 9.68], [6.63, 12.8, 9.68], [3.79, 9.95, 6.45], [11.79, 5.14, 3.07], [13.23, 7.86, 0.93], [10.5, 8.22, 2.99], [2.72, 6.79, 12.25], [7.52, 1.73, 12.29], [2.18, 3.83, 7.96], [13.13, 4.37, 13.3], [5.7, 1.63, 1.64], [6.97, 8.93, 2.94], [2.05, 3.07, 10.91], [9.2, 11.78, 3.09], [8.21, 7.52, 11.08]], "S": [[8.37, 1.15, 5.32], [6.57, 6.38, 10.13], [12.54, 5.73, 5.16], [4.58, 13.21, 0.95], [11.61, 1.04, 11.16], [1.62, 8.45, 13.32], [7.79, 9.64, 11.78], [4.81, 6.91, 13.25], [8.98, 9.67, 1.97], [3.1, 7.2, 10.06], [10.1, 7.77, 5.31], [11.5, 11.08, 10.87], [1.88, 0.92, 11.4], [9.9, 8.07, 9.51], [0.06, 5.67, 1.68], [4.6, 3.55, 1.13], [8.64, 3.49, 11.35], [5.37, 1.91, 3.9], [12.16, 0.21, 5.41], [13.3, 11.52, 0.24], [9.79, 11.29, 5.18], [9.96, 6.16, 2.33], [8.19, 6.37, 13.13], [1.01, 13.41, 2.61], [7.39, 11.16, 8.22], [5.64, 0.94, 8.38], [11.45, 2.91, 3.44], [11.24, 3.11, 6.92], [0.38, 3.31, 9.29], [11.31, 8.47, 13.06], [2.03, 2.69, 3.01], [1.76, 5.92, 7.13], [12.63, 8.91, 2.86], [3.79, 3.96, 9.65], [13.21, 7.53, 9.91], [10.77, 13.16, 1.85], [6.54, 9.41, 8.84], [8.39, 4.52, 4.83], [1.82, 4.59, 12.58], [11.51, 10.38, 7.57], [8.07, 3.62, 8.03], [13.01, 2.18, 0.45], [6.5, 6.72, 2.94], [11.42, 5.2, 12.02], [3.35, 8.81, 4.51], [10.08, 13.08, 8.2], [8.43, 13.42, 11.05], [5.17, 11.8, 11.09], [1.79, 10.07, 7.65], [4.44, 12.07, 6.15], [7.02, 9.71, 5.04], [5.29, 9.91, 1.62], [1.63, 12.87, 4.5], [7.85, 1.48, 0.99], [2.95, 2.45, 6.36], [1.67, 10.77, 10.89], [0.3, 12.97, 8.34], [7.07, 12.48, 3.17], [5.12, 8.5, 7.63], [5.31, 1.73, 11.75]]}}, "density": {"method": "The volume that VASP's r²SCAN+rVV10 gave after the learned potential's quench.", "known_error": "It was about 4% under the measured density in 32 chalcogenide glasses and films.", "g_per_cm3": 3.28}, "thermal_conductivity": {"method": "Calculated by the harmonic theory of Allen and Feldman, in r²SCAN+rVV10 without spin, by our plane-wave PAW DFT code. That relaxed the cell's atoms again at its volume, to 0.003 eV/Å, and found its force constants by perturbation theory, at 420 eV and Γ. They were interpolated to 4×4×4 wavevectors. The long-ranged forces of the Born charges are left out in this cell, where the filled and empty levels at that k-point, which may be a defect's, lie within 0.5 eV, and the levels there are smeared by 0.05 eV. A mode's diffusivity sums its couplings to the others by the heat flux, and we gave that sum's delta function a Gaussian's standard deviation of 0.58 meV, which is four spacings of the lower half of the modes. The modes have Bose–Einstein statistics, and the structure is frozen at every temperature. Anharmonicity, the long free paths of sound waves, any electrons' heat and a film's interfaces are left out.", "known_error": "It usually reads low, and it failed its check on changes. For about 35 chalcogenide glasses and films at room temperature, it gave a median of about 0.75 of the measured value, and 0.6 to 1.15 for eight in ten. Most bulk selenides read about 0.7, as did Ge₂Sb₂Te₅, the best-measured film, while one laboratory's films and two Te-rich glasses mostly read high. It followed the changes among bulk Ge–Ga–Se glasses, but among like tellurides it did worse than assuming none. Other temperatures are unchecked, and many such glasses soften or crystallise below 600 K.", "at_300_k_w_per_m_k": 0.22, "along_x_y_and_z_at_300_k_w_per_m_k": [0.221, 0.227, 0.213], "by_temperature_w_per_m_k": {"100 K": 0.179, "150 K": 0.2, "200 K": 0.211, "250 K": 0.217, "300 K": 0.22, "400 K": 0.224, "500 K": 0.226, "600 K": 0.227}}, "run_times": ["r²SCAN+rVV10 relaxation, perturbation theory and Allen–Feldman sums in our DFT code (100 atoms): 976 s on 16 vCPUs (Intel Xeon)."]}